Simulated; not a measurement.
{"title": "Co-reactant's ligand exchange, on α-cristobalite SiO₂(101) with 4.9 single silanols per nm²: first Si(nPr)Cl₃ binds at O–H and loses Cl as HCl; and in this step H₂O replaces the grafted group's nPr with OH, releasing C₃H₈", "sort": "co-reactant's ligand exchange", "process": "Steps of this sort occur in a co-reactant's half-cycle of atomic layer deposition. These molecules and this surface are one of many combinations that were calculated for comparison, and need not be a working process.", "equation": "O–Si(nPr)Cl₂* + H₂O → O–SiCl₂(OH)* + C₃H₈", "notation": "A star marks what is bound to the surface. The atoms before a grafted atom count the surface's hydrogens that its ligands have taken, and it may be bonded to more. nPr is propyl.", "surface": "α-cristobalite SiO₂(101) with 4.9 single silanols per nm², carrying the product of O–H* + Si(nPr)Cl₃ → O–Si(nPr)Cl₂* + HCl. Its Si atom is bonded to one O of the face's own", "molecules": ["Si(nPr)Cl₃, trichloro(propyl)silane", "H₂O, water", "C₃H₈, propane"], "series": [{"series": "on α-cristobalite SiO₂(101) with 4.9 single silanols per nm²: first SiCl₃L binds at O–H and loses Cl as HCl; and in this step H₂O replaces the grafted group's L with OH, releasing HL", "what_changes": "the ligand L", "here": "nPr"}, {"series": "on α-cristobalite SiO₂(101) with 4.9 single silanols per nm²: first Si(nPr)Cl₃ binds at O–H and loses Cl as HCl; and in this step H₂O replaces the grafted group's L with OH, releasing HL", "what_changes": "which ligand L reacts", "here": "nPr"}], "method": {"slab": "The slab was cut from the bulk crystal, with two sheets of tetrahedra. Its lowest layers are held at the bulk's places, and their cut bonds are capped with H. Its top was annealed with the learned potential PET-MAD-S 1.6, and r²SCAN+rVV10 then chose among several forms. The cell has r²SCAN+rVV10's own lattice constants. For this record DFT relaxed all but the 40 held atoms of the slab's 124 (Si₃₃C₃H₂₂O₆₄Cl₂), in a periodic cell of 12.86 by 12.86 Å at 99° (1.63 nm²) that is 27.5 Å high.", "dft": "Plane-wave PAW DFT in our DFT code, with a cutoff of 540 eV (around which the plane waves fade out), the Γ point alone, Gaussian smearing of 0.01 eV and a dipole correction. Each gas is one molecule in a box, at the same cutoff. Structures were converged on r²SCAN+rVV10's own forces, to 0.03 eV/Å unless a doubt says otherwise, by our optimiser, in which a learned potential only chooses the next point. Each energy is then a single point with a search for lower electronic states, magnetic ones included. The values in HSE06-D3(BJ), rev-vdW-DF2, RPBE and ωB97M-V are such single points on r²SCAN+rVV10's structures, and not those methods' own minima or saddles. RPBE has no dispersion term, so can put a state that dispersion binds, as it does a large adsorbed molecule, far too high.", "search": "Paths were searched with the potential PET-MAD (PET-MAD-S 1.6, learned from r²SCAN without spin), with D3(BJ) added. From 1 choice of reacting atoms it relaxed 232 poses with the bonds half made, tried to climb from 17 of them to saddles, and drove the bonds from 20 other starts, and found 37 paths, repeats included. A second learned potential made 137 further searches for saddles and relaxed 200 poses of the adsorbed gas. The path that is given began as the second potential's proposal. 7 of the lowest paths were then tried in DFT. The record gives one that runs downhill from the gas if there is one, and otherwise the lowest, preferring those without side reactions. Each saddle has a negative curvature in DFT, and was followed down on both sides. A lower path, or another reaction altogether, may exist. Any barrier between the gas and the path's start wasn't searched for in DFT.", "clusters": "A value “on a cluster” is the slab's in ωB97M-V, plus the named method's less ωB97M-V's on C3H10Cl2O2Si, which is cut from each structure around the reacting atoms, with H on its 1 cut bonds. A gas is its own cluster. Those runs are our DFT code's, all-electron and scalar-relativistic, with the functionals in x2c-TZVPPall with added diffuse functions, and with no counterpoise correction. CCSD(T) is on restricted Hartree–Fock orbitals, with a frozen core and frozen natural orbitals, in x2c-TZVPPall, and MP2 adds the step to x2c-QZVPPall with diffuse functions, without extrapolating. Whatever the cluster leaves out, such as most of a molecule's binding by dispersion, stays the hybrid's. As a test of the cut, the change from r²SCAN+rVV10 to ωB97M-V in the barrier differs by 0.03 eV between cluster and slab, or 1% of that value.", "zero_point_terms": "They are harmonic, from the vibrations of 17 atoms at and around the reacting bonds, with all the others held. Each is for r²SCAN+rVV10's own states, and needn't suit a method whose value is between others.", "warnings": "The optimiser's points go through the program's interface for dynamics, which can warn of a trajectory's energy whenever the search jumps to an unrelated structure. A real change of electronic state at a given structure shows against its single point, and is then listed as a doubt."}, "known_errors": ["This sort of step missed our check against measurements. Against 4 measured apparent activation energies, of silanes with silica's OH and of water with Al–CH₃, with zero-point terms added, r²SCAN+rVV10 was off by 0.27 eV on average (31% of their mean size), and too low in 2. On the same structures the error was 0.26 eV (30%) in HSE06-D3(BJ), 0.28 eV (33%) in rev-vdW-DF2, 0.48 eV (56%) in RPBE. Of 5 differences over 0.3 eV between those cases, r²SCAN+rVV10 had the right sign in 3, and was off by 0.45 eV (55%) on average. One reference was measured in supercritical CO₂, and one is our slope through two measured rates. No barrier of a metal precursor, or on a nitride, was checked. As a rough test of energies, one molecule's ligand exchanges in r²SCAN+rVV10 released this share of a whole cycle's measured heat, which includes the film's condensation: 72% for Al₂O₃.", "In 97 random steps of this kind, searched with one potential, a second search with twice the tries found a path more than 0.1 eV lower, or one with no barrier, in 16, where barriers averaged 0.9 eV. Three slower ones hadn't ended, and neither search can find a mechanism that wasn't among its routes.", "On our structures, mostly of non-metals, VASP's single points repeated 133 of r²SCAN+rVV10's barriers to 0.008 eV on average (1% of their mean size), and 159 reaction energies to 0.012 eV (1%). A finer k-mesh moved such values by under 0.01 eV on average (under 1%), and by 0.17 eV at most.", "Energies are electronic ones, extrapolated to no smearing, with no zero-point, thermal or entropy terms and no spin–orbit coupling. They hold for this slab and coverage, and the slab's size wasn't varied for this case."], "doubts": ["Some of these results are doubtful; see the notes after them."], "reacting_bonds": {"site_and_mechanism": "at the grafted Si, with the molecule's hydrogen going straight to the nPr", "bonds_to_form": ["H126–C115", "Si112–O125"], "bonds_to_break": ["O125–H126", "Si112–C115"]}, "outcome": "One saddle was found on the path.", "values": [{"quantity": "barrier", "definition": "The energy of the saddle less that of the adsorbed complex. The path itself starts 0.43 eV above the latter, and no barrier between those two was calculated.", "eV": {"r²SCAN+rVV10": 2.21, "CCSD(T) on a cluster": 2.48, "HSE06-D3(BJ)": 2.33, "rev-vdW-DF2": 2.22, "RPBE": 2.52, "ωB97M-V": 2.38}, "agreement": "The slab's 4 methods with dispersion span 0.17 eV, or 8% of r²SCAN+rVV10's value.", "zero_point_term_to_add_eV": {"r²SCAN+rVV10": -0.11}}, {"quantity": "saddle's energy from the gas", "definition": "The energy of the saddle less that of the reactants apart. It's negative where the saddle lies below the gas's level.", "eV": {"r²SCAN+rVV10": 1.47, "CCSD(T) on a cluster": 1.82, "HSE06-D3(BJ)": 1.6, "rev-vdW-DF2": 1.52, "RPBE": 2.08, "ωB97M-V": 1.7}, "agreement": "The slab's 4 methods with dispersion agree on the sign, and span 0.23 eV, or 16% of r²SCAN+rVV10's value. RPBE, without dispersion, has the same sign as r²SCAN+rVV10.", "zero_point_term_to_add_eV": {"r²SCAN+rVV10": -0.01}}, {"quantity": "reverse barrier", "definition": "The energy of the saddle less that of the path's end.", "eV": {"r²SCAN+rVV10": 2.73, "CCSD(T) on a cluster": 3.02, "HSE06-D3(BJ)": 2.74, "rev-vdW-DF2": 2.62, "RPBE": 3.19, "ωB97M-V": 2.89}, "agreement": "The slab's 4 methods with dispersion span 0.27 eV, or 10% of r²SCAN+rVV10's value.", "zero_point_term_to_add_eV": {"r²SCAN+rVV10": -0.1}}, {"quantity": "adsorption energy", "definition": "The energy of the adsorbed complex less that of the reactants apart. It's negative where the gas binds, before it reacts. Only places near the reacting sites were searched.", "eV": {"r²SCAN+rVV10": -0.74, "CCSD(T) on a cluster": -0.67, "HSE06-D3(BJ)": -0.73, "rev-vdW-DF2": -0.7, "RPBE": -0.44, "ωB97M-V": -0.67}, "agreement": "The slab's 4 methods with dispersion agree on the sign, and span 0.07 eV, or 9% of r²SCAN+rVV10's value. RPBE, without dispersion, has the same sign as r²SCAN+rVV10.", "zero_point_term_to_add_eV": {"r²SCAN+rVV10": 0.1}}, {"quantity": "reaction energy", "definition": "The energy of the products apart less that of the reactants apart. It's negative where the step releases energy. The surface after was relaxed from this path's end, and may not be in its lowest form.", "eV": {"r²SCAN+rVV10": -0.98, "CCSD(T) on a cluster": -0.92, "HSE06-D3(BJ)": -0.85, "rev-vdW-DF2": -0.87, "RPBE": -1.26, "ωB97M-V": -0.91}, "agreement": "The slab's 4 methods with dispersion agree on the sign, and span 0.13 eV, or 13% of r²SCAN+rVV10's value. RPBE, without dispersion, has the same sign as r²SCAN+rVV10.", "zero_point_term_to_add_eV": {"r²SCAN+rVV10": 0.05}}, {"quantity": "reaction energy to the lowest product found", "definition": "The same equation's energy, to the lowest product of a separate search over sites and conformers, which a learned potential proposed and DFT relaxed. No path to that product was calculated. This case's series take this value. Its route or site, before it relaxed: at the grafted Si, with the molecule's hydrogen going straight to the nPr. In it Si112 is bonded to O98, O125, Cl123 and Cl124; O125 is bonded to H127 and Si112.", "eV": {"r²SCAN+rVV10": -1.19, "HSE06-D3(BJ)": -1.04, "rev-vdW-DF2": -1.08, "RPBE": -1.38, "ωB97M-V": -1.1}, "agreement": "The slab's 4 methods with dispersion agree on the sign, and span 0.15 eV, or 13% of r²SCAN+rVV10's value. RPBE, without dispersion, has the same sign as r²SCAN+rVV10."}, {"quantity": "reaction energy before anything leaves", "definition": "The energy of the path's end less that of the reactants apart.", "eV": {"r²SCAN+rVV10": -1.26, "CCSD(T) on a cluster": -1.2, "HSE06-D3(BJ)": -1.13, "rev-vdW-DF2": -1.1, "RPBE": -1.11, "ωB97M-V": -1.18}, "agreement": "The slab's 4 methods with dispersion agree on the sign, and span 0.16 eV, or 13% of r²SCAN+rVV10's value. RPBE, without dispersion, has the same sign as r²SCAN+rVV10.", "zero_point_term_to_add_eV": {"r²SCAN+rVV10": 0.08}}, {"quantity": "desorption energy of what leaves", "definition": "The energy of the products apart less that of the path's end. It includes the surface's relaxation afterwards, and no barrier to it was searched for.", "eV": {"r²SCAN+rVV10": 0.28, "CCSD(T) on a cluster": 0.28, "HSE06-D3(BJ)": 0.28, "rev-vdW-DF2": 0.23, "RPBE": -0.15, "ωB97M-V": 0.28}, "agreement": "The slab's 4 methods with dispersion agree on the sign, and span 0.05 eV, or 18% of r²SCAN+rVV10's value. RPBE, without dispersion, has the opposite sign to r²SCAN+rVV10.", "zero_point_term_to_add_eV": {"r²SCAN+rVV10": -0.04}}], "rate_constants": {"about": "log₁₀ of rates in s⁻¹ over one saddle at one site, by harmonic transition-state theory. Each takes its method's energies, and r²SCAN+rVV10's quantum vibrations of the atoms that the zero-point terms cover, with those under 50 cm⁻¹ raised to that. The spread is that of the methods with dispersion. It isn't the whole error, since tunnelling, other paths, anharmonic motion and the other atoms' entropy are left out. None is given where a barrier is too low for the theory, or from a molecule that the method binds by under 3kT. They haven't been checked against measurements, and aren't rates of growth or etching.", "tables": [{"of": "From the gas over the saddle. It's for a free site and an ideal gas at 1 Torr, and holds while adsorbed molecules mostly desorb again. None is given where they would mostly fill the site.", "rates": [{"celsius": 100, "log10_per_second": {"r²SCAN+rVV10": -18.0, "CCSD(T) on a cluster": -22.7, "HSE06-D3(BJ)": -19.8, "rev-vdW-DF2": -18.7, "RPBE": -26.2, "ωB97M-V": -21.1}, "spread_in_decades": 4.7}, {"celsius": 200, "log10_per_second": {"r²SCAN+rVV10": -13.9, "CCSD(T) on a cluster": -17.6, "HSE06-D3(BJ)": -15.3, "rev-vdW-DF2": -14.5, "RPBE": -20.4, "ωB97M-V": -16.4}, "spread_in_decades": 3.7}, {"celsius": 300, "log10_per_second": {"r²SCAN+rVV10": -11.3, "CCSD(T) on a cluster": -14.3, "HSE06-D3(BJ)": -12.5, "rev-vdW-DF2": -11.7, "RPBE": -16.7, "ωB97M-V": -13.3}, "spread_in_decades": 3.0}, {"celsius": 400, "log10_per_second": {"r²SCAN+rVV10": -9.4, "CCSD(T) on a cluster": -12.0, "HSE06-D3(BJ)": -10.4, "rev-vdW-DF2": -9.8, "RPBE": -14.0, "ωB97M-V": -11.1}, "spread_in_decades": 2.6}]}, {"of": "From the adsorbed complex over the saddle. The molecule can desorb instead, so this doesn't rank gases by how readily they react.", "rates": [{"celsius": 100, "log10_per_second": {"r²SCAN+rVV10": -16.6, "CCSD(T) on a cluster": -20.3, "HSE06-D3(BJ)": -18.2, "rev-vdW-DF2": -16.8, "RPBE": -20.8, "ωB97M-V": -18.9}, "spread_in_decades": 3.7}, {"celsius": 200, "log10_per_second": {"r²SCAN+rVV10": -10.7, "CCSD(T) on a cluster": -13.6, "HSE06-D3(BJ)": -12.0, "rev-vdW-DF2": -10.8, "RPBE": -14.0, "ωB97M-V": -12.5}, "spread_in_decades": 2.9}, {"celsius": 300, "log10_per_second": {"r²SCAN+rVV10": -6.8, "CCSD(T) on a cluster": -9.2, "HSE06-D3(BJ)": -7.9, "rev-vdW-DF2": -6.9, "RPBE": -9.6, "ωB97M-V": -8.3}, "spread_in_decades": 2.4}, {"celsius": 400, "log10_per_second": {"r²SCAN+rVV10": -4.1, "CCSD(T) on a cluster": -6.2, "HSE06-D3(BJ)": -5.0, "rev-vdW-DF2": -4.2, "RPBE": -6.4, "ωB97M-V": -5.4}, "spread_in_decades": 2.1}]}, {"of": "Backwards from the path's end over the saddle. The molecule can desorb instead, so this doesn't rank gases by how readily they react.", "rates": [{"celsius": 100, "log10_per_second": {"r²SCAN+rVV10": -24.6, "CCSD(T) on a cluster": -28.5, "HSE06-D3(BJ)": -24.7, "rev-vdW-DF2": -23.2, "RPBE": null, "ωB97M-V": -26.7}, "spread_in_decades": 5.3}, {"celsius": 200, "log10_per_second": {"r²SCAN+rVV10": -17.1, "CCSD(T) on a cluster": -20.2, "HSE06-D3(BJ)": -17.3, "rev-vdW-DF2": -16.1, "RPBE": null, "ωB97M-V": -18.8}, "spread_in_decades": 4.1}, {"celsius": 300, "log10_per_second": {"r²SCAN+rVV10": -12.3, "CCSD(T) on a cluster": -14.9, "HSE06-D3(BJ)": -12.4, "rev-vdW-DF2": -11.4, "RPBE": null, "ωB97M-V": -13.7}, "spread_in_decades": 3.5}, {"celsius": 400, "log10_per_second": {"r²SCAN+rVV10": -8.9, "CCSD(T) on a cluster": -11.1, "HSE06-D3(BJ)": -9.0, "rev-vdW-DF2": -8.1, "RPBE": null, "ωB97M-V": -10.1}, "spread_in_decades": 3.0}]}]}, "states": {"about": "All of these are r²SCAN+rVV10's, unless a key names another method. An atom's number is its place in the cell, and a bonded neighbour is any atom within about 1.3 times the sum of the covalent radii, which at a saddle can be a mere contact. Energies count from the surface before the step, with any arriving gas far away. An imaginary wavenumber is from DFT's curvature along a direction that the optimiser's model gave, so its size is a lower limit. Stiff vibrations are the harmonic ones above 1300 cm⁻¹, of the atoms around the reacting bonds alone. A slab's gap and edges are those of the whole thin slab at its k-points, surface states and underside included, so they aren't the material's own. Where a molecule has no bound empty level, its LUMO is a state of its box. The dipole is the whole cell's, and is positive where its positive end is on top.", "in_order": [{"state": "the surface before the step", "is": "a minimum", "lengths_Å": {"Si112–C115": 1.84}, "bonded_neighbours_Å": {"Si112": "O98 1.62, C115 1.84, Cl123 2.05, Cl124 2.06", "C115": "H121 1.10, H122 1.10, C114 1.54, Si112 1.84"}, "bader_charges_e": {"Si112": 3.08, "C115": -0.77}, "gap_eV": {"r²SCAN+rVV10": 6.51, "HSE06-D3(BJ)": 7.37}, "band_edges_from_the_vacuum_eV": {"r²SCAN+rVV10": {"highest_filled": -7.94, "lowest_empty": -1.43}, "HSE06-D3(BJ)": {"highest_filled": -8.59, "lowest_empty": -1.22}}, "dipole_e_Å": 0.02}, {"state": "the arriving gas", "is": "a molecule of H₂O", "lengths_Å": {"O125–H126": 0.96}, "stiff_vibrations_per_cm": [1642, 3811, 3913], "bonded_neighbours_Å": {"O125": "H126 0.96, H127 0.96", "H126": "O125 0.96"}, "bader_charges_e": {"O125": -1.13, "H126": 0.57}, "homo_lumo_gap_eV": {"r²SCAN+rVV10": 7.22, "HSE06-D3(BJ)": 7.97}}, {"state": "the adsorbed complex", "is": "a minimum off the path, the lowest that was found with the gas whole, which may lie at another site", "energy_eV": -0.74, "lengths_Å": {"O125–H126": 0.96, "H127–O105": 1.74, "O125–H103": 1.76}, "bonded_neighbours_Å": {"H103": "O100 0.97", "O105": "H109 0.97, Si82 1.63", "O125": "H126 0.96, H127 0.98", "H126": "O125 0.96", "H127": "O125 0.98"}, "bader_charges_e": {"H103": 0.65, "O105": -1.46, "O125": -1.21, "H126": 0.59, "H127": 0.65, "sum over the atoms from the gas": 0.03}, "gap_eV": {"r²SCAN+rVV10": 6.41, "HSE06-D3(BJ)": 7.17}, "dipole_e_Å": 0.26}, {"state": "the path's start", "is": "a minimum", "energy_eV": -0.31, "lengths_Å": {"H126–C115": 2.99, "Si112–O125": 2.03, "O125–H126": 0.97, "Si112–C115": 1.86}}, {"state": "the saddle", "is": "a saddle", "energy_eV": 1.47, "lengths_Å": {"H126–C115": 1.39, "Si112–O125": 1.72, "O125–H126": 1.23, "Si112–C115": 2.12}, "angles_deg": {"O125–H126–C115": 140, "Si112–C115–H126": 58, "H126–O125–Si112": 74, "C115–Si112–O125": 79}, "imaginary_wavenumber_per_cm": 1303, "bonded_neighbours_Å": {"Si112": "O98 1.62, O125 1.72, H126 1.82, Cl123 2.08, Cl124 2.24, C115 2.12", "C115": "H121 1.09, H122 1.11, H126 1.39, C114 1.54, Si112 2.12", "O125": "H127 0.99, H126 1.23, Si112 1.72", "H126": "O125 1.23, C115 1.39, Si112 1.82"}, "bader_charges_e": {"Si112": 3.14, "C115": -0.65, "O125": -1.4, "H126": 0.5}, "gap_eV": {"r²SCAN+rVV10": 5.85, "HSE06-D3(BJ)": 6.64}, "dipole_e_Å": -0.07}, {"state": "the path's end", "is": "a minimum", "energy_eV": -1.26, "lengths_Å": {"H126–C115": 1.09, "Si112–O125": 1.59, "O125–H126": 3.94, "Si112–C115": 5.23}, "bonded_neighbours_Å": {"Si112": "O125 1.59, O98 1.60, Cl123 2.03, Cl124 2.07", "C115": "H126 1.09, H122 1.09, H121 1.09, C114 1.52", "O125": "H127 0.97, Si112 1.59", "H126": "C115 1.09"}, "bader_charges_e": {"Si112": 3.22, "C115": 0.05, "O125": -1.48, "H126": 0.01}, "gap_eV": {"r²SCAN+rVV10": 6.58, "HSE06-D3(BJ)": 7.63}, "dipole_e_Å": 0.01}, {"state": "the surface after the step", "is": "a minimum", "lengths_Å": {"Si112–O125": 1.59}, "stiff_vibrations_per_cm": [3671], "bonded_neighbours_Å": {"Si112": "O125 1.59, O98 1.60, Cl123 2.03, Cl124 2.07", "O125": "H127 0.97, Si112 1.59"}, "bader_charges_e": {"Si112": 3.22, "O125": -1.47}, "gap_eV": {"r²SCAN+rVV10": 6.55, "HSE06-D3(BJ)": 7.6}, "band_edges_from_the_vacuum_eV": {"r²SCAN+rVV10": {"highest_filled": -8.12, "lowest_empty": -1.57}, "HSE06-D3(BJ)": {"highest_filled": -9.03, "lowest_empty": -1.44}}, "dipole_e_Å": -0.06}, {"state": "the leaving gas", "is": "a molecule of C₃H₈", "lengths_Å": {"H126–C115": 1.09}, "bonded_neighbours_Å": {"C115": "H122 1.09, H121 1.09, H126 1.09, C114 1.52", "H126": "C115 1.09"}, "bader_charges_e": {"C115": 0.05, "H126": -0.02}, "homo_lumo_gap_eV": {"r²SCAN+rVV10": 7.93, "HSE06-D3(BJ)": 8.32}}]}, "structures": {"about": "Positions in Å of the reacting groups and the atoms that hold them, with the vacuum along +z. The slab is periodic in its plane, so two bonded atoms may be printed a cell apart. The minima and saddles are r²SCAN+rVV10's.", "the path's start": "O98 1.30 11.23 13.75; Si112 1.25 11.19 15.38; C113 -1.40 8.02 16.21; C114 -0.47 8.94 15.43; C115 0.01 10.13 16.28; H116 -2.26 8.57 16.59; H117 -0.88 7.57 17.06; H118 -1.80 7.23 15.57; H119 0.40 8.38 15.06; H120 -0.99 9.31 14.54; H121 0.50 9.75 17.18; H122 -0.84 10.73 16.61; Cl123 2.90 9.65 15.53; Cl124 2.38 12.61 16.37; O125 -0.13 12.67 15.26; H126 -0.90 12.49 14.69; H127 0.25 13.51 14.89", "the saddle": "O98 1.36 11.10 13.94; Si112 1.04 11.47 15.48; C113 -1.43 8.03 16.06; C114 -0.65 9.02 15.19; C115 -0.80 10.45 15.74; H116 -2.47 8.33 16.14; H117 -1.00 7.98 17.06; H118 -1.42 7.03 15.62; H119 0.40 8.73 15.16; H120 -1.02 8.98 14.16; H121 -0.88 10.44 16.83; H122 -1.82 10.78 15.42; Cl123 1.89 10.18 16.87; Cl124 2.74 12.89 15.80; O125 -0.06 12.79 15.54; H126 -0.75 11.79 15.36; H127 0.08 13.61 15.01", "the path's end": "O98 1.32 11.31 13.75; Si112 0.82 11.54 15.26; C113 -2.61 5.60 16.87; C114 -2.03 6.93 16.42; C115 -2.61 8.10 17.21; H116 -3.69 5.58 16.70; H117 -2.44 5.44 17.94; H118 -2.18 4.74 16.35; H119 -0.93 6.93 16.56; H120 -2.22 7.10 15.36; H121 -2.36 8.02 18.27; H122 -3.70 8.12 17.11; Cl123 0.62 9.76 16.20; Cl124 2.38 12.54 16.19; O125 -0.56 12.32 15.42; H126 -2.23 9.06 16.84; H127 -0.80 13.11 14.90"}, "notes_on_the_results": {"doubts": ["The path's start lies 0.43 eV above the adsorbed complex. No path up to it was converged, so a higher saddle may lie there. Or a much easier way may start from that complex."]}, "run_times": ["search for the lowest product with the learned potential PET-MAD and D3(BJ), 2 runs (126 to 127 atoms): 355 to 834 s each on 16 vCPUs (AMD EPYC, Intel Xeon).", "first guesses at the step's saddles with the learned potential PET-MAD and D3(BJ), 2 runs (126 to 127 atoms): 289 to 667 s each on 16 vCPUs (AMD EPYC, Intel Xeon).", "relaxations with a learned potential, and not DFT, 3 runs (116 to 127 atoms): 26 to 54 s each on one shared H100.", "checks of the proposed structures with the learned potential PET-MAD and D3(BJ), 3 runs (126 to 127 atoms): 37 to 376 s each on 8 vCPUs (AMD EPYC).", "r²SCAN+rVV10 relaxation in our DFT code, with the learned potential PET-MAD choosing the steps, 16 runs (112 to 127 atoms): 32 to 165 s each on 16 vCPUs (AMD EPYC, AMD EPYC 9755, Intel Xeon).", "r²SCAN+rVV10 single point in our DFT code, with a search for lower electronic states, 19 runs (112 to 127 atoms): 43 to 139 s each on 16 vCPUs (AMD EPYC, AMD EPYC 9755, Intel Xeon).", "r²SCAN+rVV10 relaxation of a molecule in our DFT code, with the learned potential PET-MAD choosing the steps, 4 runs (3 to 14 atoms): 12 to 72 s each on 8 vCPUs (AMD EPYC, Intel Xeon).", "r²SCAN+rVV10 single point of a molecule in our DFT code, with a search for lower electronic states, 4 runs (3 to 14 atoms): 15 to 117 s each on 8 vCPUs (AMD EPYC, Intel Xeon).", "search for the step's paths with the learned potential PET-MAD and D3(BJ) (127 atoms): 3,935 s on 16 vCPUs (AMD EPYC).", "searches for saddles and their ends with a learned potential, and not DFT, 3 runs (127 atoms): 6 to 103 s each on one shared H100.", "turning groups about their bonds, with no energies: 3 s on 4 vCPUs (AMD EPYC).", "r²SCAN+rVV10 search for saddles and their ends in our DFT code, with the learned potential PET-MAD choosing the steps (127 atoms): 1,463 s on 16 vCPUs (AMD EPYC).", "rev-vdW-DF2 single point in our DFT code, with a search for lower electronic states, 2 runs (116 to 124 atoms): 37 to 88 s each on 16 vCPUs (AMD EPYC, Intel Xeon).", "RPBE single point in our DFT code, with a search for lower electronic states, 2 runs (116 to 124 atoms): 31 to 65 s each on 16 vCPUs (AMD EPYC, Intel Xeon).", "HSE06-D3(BJ) single point in our DFT code, with a search for lower electronic states, 2 runs (116 to 124 atoms): 189 to 267 s each on 16 vCPUs (AMD EPYC, Intel Xeon).", "ωB97M-V single point in our DFT code, with a search for lower electronic states, 2 runs (116 to 124 atoms): 759 to 1,390 s each on 16 vCPUs (AMD EPYC, Intel Xeon).", "rev-vdW-DF2 single point of a molecule in our DFT code, with a search for lower electronic states, 2 runs (3 to 11 atoms): 11 to 30 s each on 8 vCPUs (AMD EPYC, AMD EPYC 9755).", "RPBE single point of a molecule in our DFT code, with a search for lower electronic states, 2 runs (3 to 11 atoms): 6 to 10 s each on 8 vCPUs (AMD EPYC, AMD EPYC 9755).", "HSE06-D3(BJ) single point of a molecule in our DFT code, with a search for lower electronic states, 2 runs (3 to 11 atoms): 12 to 25 s each on 8 vCPUs (AMD EPYC, AMD EPYC 9755).", "ωB97M-V single point of a molecule in our DFT code, with a search for lower electronic states, 2 runs (3 to 11 atoms): 34 to 121 s each on 8 vCPUs (AMD EPYC, AMD EPYC 9755).", "rev-vdW-DF2 single points on 4 structures in our DFT code, with a search for lower electronic states (127 atoms): 188 s on 16 vCPUs (AMD EPYC).", "RPBE single points on 4 structures in our DFT code, with a search for lower electronic states (127 atoms): 156 s on 16 vCPUs (AMD EPYC).", "HSE06-D3(BJ) single points on 4 structures in our DFT code, with a search for lower electronic states (127 atoms): 1,102 s on 16 vCPUs (Intel Xeon).", "ωB97M-V single points on 4 structures in our DFT code, with a search for lower electronic states (127 atoms): 3,781 s on 16 vCPUs (Intel Xeon).", "r²SCAN+rVV10 force constants by finite differences in our DFT code, 5 runs (116 to 127 atoms): 275 to 1,675 s each on 16 vCPUs (AMD EPYC, Intel Xeon).", "r²SCAN+rVV10 force constants by finite differences in our DFT code, 2 runs (3 to 11 atoms): 35 to 273 s each on 8 vCPUs (AMD EPYC, AMD EPYC 9755).", "single points of a molecule or a capped cluster in HSE06-D3(BJ), ωB97M-V, r²SCAN+rVV10, in a triple-zeta basis, in our DFT code, 7 runs (3 to 18 atoms): 4 to 58 s each on 8 vCPUs (AMD EPYC, Intel Xeon).", "CCSD(T) of a molecule or a capped cluster in a triple-zeta basis, with MP2 in a quadruple-zeta one, in our DFT code, 4 runs (15 to 18 atoms): 49 to 77 s each on 16 vCPUs (AMD EPYC, Intel Xeon).", "CCSD(T) of a molecule or a capped cluster in a triple-zeta basis, with MP2 in a quadruple-zeta one, in our DFT code, 3 runs (3 to 11 atoms): 4 to 94 s each on 8 vCPUs (AMD EPYC, Intel Xeon)."]}